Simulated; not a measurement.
{"formula": "Zn2SnGeAs4", "space_group": "I-4", "property": "lattice thermal conductivity", "of": {"temperature_K": 600}, "method": {"name": "the phonons' Boltzmann equation with three-phonon, four-phonon and isotope scattering, and wave-like tunnelling between branches, on forces from r²SCAN", "program": "The DFT code, phono3py 4.13 and FourPhonon 1.3, with our own scripts for the force constants", "known_error": "In our test of r²SCAN near 300 K on 44 crystals that are bonded in three dimensions, it lay typically 13% above single crystals' measured values and 50% above polycrystals', and one in ten was off by a factor of 2."}, "notes": ["Sn and Ge are ordered here on sites with like surroundings, over which a real sample may mix them at random. The conductivity is the ordered model's. Scattering by disorder is left out, so the disordered alloy's may be several times lower, above all where it mixes unlike masses.", "The conductivity is a mean over directions, for the perfect lattice as it is at 0 K, whether or not that survives to this temperature.", "The force constants were fitted to the forces in 178 randomly displaced supercells, with Born charges found by perturbation theory with r²SCAN.", "The strongest bonds set the cubic forces' share, which says little of a loosely held atom.", "The carriers' medians are weighted by the heat that each mode carries, and that of the free path needn't be the product of the other two. These medians follow whichever modes still carry the heat, so more scattering can raise them.", "Branches are counted from the lowest at each wavevector.", "The phonons' mesh has 1,210 wavevectors, and a listed mode's share of the heat is that of all its equivalent wavevectors together. The modes nearest Γ also stand for the longer waves that the mesh misses, so their shares, and those of the lowest frequencies, depend on the mesh. The four-phonon rates are sampled at random, so the lifetime and share of a mode that is scattered mostly that way can be far off.", "Tunnelling between branches is in the conductivity, and is left out of the shares of the heat and of the medians.", "The grains' walls are taken to scatter every phonon. The values by axis within one grain have the bulk crystal's tunnelling.", "An element's sites are numbered in the order in which the structure lists them.", "Wavevectors q are in the reciprocal axes of the conventional cell.", "The values leave out spin–orbit coupling."], "caution": "The crystal's structure or ground state is in some doubt; see the notes after the results.", "values": {"conductivity_W_per_m_K": 7.2, "conductivity_by_axis_W_per_m_K": {"a": 7.0, "b": 7.0, "c": 7.4}, "isotopically_pure_conductivity_W_per_m_K": 7.2, "conductivity_in_100_nm_grains_W_per_m_K": 3.8, "conductivity_by_axis_within_one_100_nm_grain_W_per_m_K": {"a": 3.8, "b": 3.8, "c": 3.7}, "frequency_below_which_heat_is_carried_in_100_nm_grains_cm-1": {"50%": 57, "90%": 126}, "percent_of_heat_by_the_lowest_three_branches_in_100_nm_grains": 62, "lattice_thermal_diffusivity_mm2_per_s": 4.2, "isochoric_heat_capacity_MJ_per_m3_K": 1.71, "heat_carriers": {"median_free_path_nm": 97, "median_speed_km_per_s": 2.4, "median_lifetime_ps": 36, "percent_of_heat_capacity_that_carries_half_the_heat": 0.81}, "frequency_below_which_heat_is_carried_cm-1": {"50%": 42, "90%": 103}, "percent_of_heat_by_frequency_cm-1": {"0 to 20": 12, "20 to 40": 35, "40 to 60": 27, "60 to 80": 9, "80 to 100": 6, "100 to 120": 5, "120 to 140": 2, "over 140": 4}, "percent_of_heat_by_branch": {"1": 31, "2": 25, "3": 23, "4": 1, "5": 1, "6": 3, "7 to 24": 15}, "modes_that_carry_the_most_heat": [{"branch": 3, "at": "q = (1/11, 0, 0)", "equivalent_wavevectors": 4, "frequency_cm-1": 23, "speed_km_per_s": 4.3, "lifetime_ps": 140, "percent_of_heat": 4.7}, {"branch": 3, "at": "q = (1/11, 0, 1/5)", "equivalent_wavevectors": 8, "frequency_cm-1": 37, "speed_km_per_s": 4.5, "lifetime_ps": 58, "percent_of_heat": 4.0}, {"branch": 1, "at": "q = (1/11, 0, 1/5)", "equivalent_wavevectors": 8, "frequency_cm-1": 17, "speed_km_per_s": 2.1, "lifetime_ps": 210, "percent_of_heat": 3.3}, {"branch": 3, "at": "q = (0, 0, 1/5)", "equivalent_wavevectors": 2, "frequency_cm-1": 25, "speed_km_per_s": 4.3, "lifetime_ps": 140, "percent_of_heat": 2.8}, {"branch": 1, "at": "q = (1/11, 0, 0)", "equivalent_wavevectors": 4, "frequency_cm-1": 15, "speed_km_per_s": 2.8, "lifetime_ps": 160, "percent_of_heat": 2.3}, {"branch": 2, "at": "q = (1/11, 0, 0)", "equivalent_wavevectors": 4, "frequency_cm-1": 16, "speed_km_per_s": 2.9, "lifetime_ps": 150, "percent_of_heat": 2.3}, {"branch": 2, "at": "q = (1/11, 0, 1/5)", "equivalent_wavevectors": 8, "frequency_cm-1": 24, "speed_km_per_s": 2.9, "lifetime_ps": 70, "percent_of_heat": 2.0}, {"branch": 2, "at": "q = (1/11, 1/11, 1/5)", "equivalent_wavevectors": 8, "frequency_cm-1": 23, "speed_km_per_s": 2.3, "lifetime_ps": 120, "percent_of_heat": 1.9}], "heat_capacity_weighted_anharmonic_linewidth_percent_of_frequency": 2.0, "cubic_forces_at_classical_thermal_displacements_percent_of_harmonic": 24, "four_phonon_percent_of_heat_carrying_phonons_scattering": 16, "tunnelling_percent_of_conductivity": 3}, "structure": {"cell": {"a": 5.768, "c": 11.494}, "sites": [["Zn", "2a", 0, 0, 0], ["Zn", "2c", 0, 0.5, 0.25], ["Sn", "2b", 0, 0, 0.5], ["Ge", "2d", 0, 0.5, 0.75], ["As", "8g", 0.236, 0.2392, 0.8698]], "relaxed_in": "r²SCAN", "starting_structure": "a calculated one from the Open Quantum Materials Database"}, "ground_state": {"method": "r²SCAN", "program": "dft", "energy_above_hull_meV_per_atom": 6, "magnetic_order": "none"}, "notes_on_the_results": {"notes": ["The conductivity would be 20% higher without four-phonon scattering, and 1% lower in the relaxation-time approximation.", "Our own correction for the longest sound waves, which phono3py's mesh samples poorly, gives 13% of the conductivity.", "Tunnelling isn't calculated again for the mean values without four-phonon scattering, with one isotope of each element and in grains, but is held at 0.18 W/(m K).", "By the fitted force constants, the lowest optical mode at Γ is 70 cm⁻¹, moving the atoms mostly perpendicular to c, with 40% of its kinetic energy on As, 37% on Zn (24% on Zn2 and 13% on Zn1) and 17% on Sn; and the lowest mode of the waves that double the cell, at q = (1/2, 1/2, 0), is 52 cm⁻¹, moving the atoms mostly perpendicular to c, with 41% of its kinetic energy on As, 33% on Sn and 25% on Zn (22% on Zn1).", "A separate calculation of its harmonic spectrum, by frozen waves, found no imaginary mode at its own wavevectors.", "The remaining notes are on the crystal's structure and ground state.", "In r²SCAN, a gap as narrow as this crystal's is often half the real one, or less."]}, "run_times": {"this_property": ["Drawing of randomly displaced supercells: 1 s on 4 vCPUs (AMD EPYC).", "r²SCAN single point, 182 runs: from 14 s (32 atoms, 24 k-points) to 60 s (40 atoms, 60 k-points) on 16 vCPUs, summing to 78 min.", "r²SCAN DFPT permittivity and Born charges with their ground state (8 atoms, 200 k-points, further k-points of its own for the field's response): 2.0 min on 16 vCPUs (AMD EPYC).", "phono3py and FourPhonon, phonon Boltzmann transport with three-phonon scattering and randomly sampled four-phonon processes, after a fit of force constants to given forces (8 atoms, 1,210 three-phonon q-points): 3.0 min on 16 vCPUs (Intel Xeon).", "Together these used 22 vCPU-hours."]}}